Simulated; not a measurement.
{"material": "amorphous Ti₀.₈La₀.₂O₁.₁₆N₀.₅ on 4H-SiC", "family": "amorphous insulators on GaN and silicon carbide", "design": {"channel": "4H-SiC", "host": "Ti", "guest": "La", "share": 0.2, "nitrogen": 0.3}, "what": "band alignment of amorphous Ti₀.₈La₀.₂O₁.₁₆N₀.₅ on 4H-SiC(0001)", "method": "The line-up is the mean of 10 stacks in r²SCAN, and the insulator's edges are the median of 6 vibrating cells in dielectric-dependent PBE0. All were quenched with the learned potential PET-MAD. The channel's edges are HSE06's, with spin–orbit coupling. The code is our DFT code, but for the channel's lattice and spin–orbit shift and the permittivity, which are VASP's. The interfaces are abrupt, with no interlayer. A stack has a gap if r²SCAN gives it over 0.3 eV at its one k-point. The others are averaged in, and the barriers are unsound if they are the majority. The optical permittivity is from r²SCAN in VASP.", "check_against_measurements": {"summary": "Barriers for holes were compared with 18 photoemission values from three groups, mostly of simple oxides on GaN. A change of insulator within one group's values was 0.63 eV off, against 1.03 eV for predicting no change, but among the metal oxides alone it was hardly better than predicting no change. Barriers for electrons failed the same check (1.6 eV off, no better than no change), and oxynitrides, the interface's own dipole and the other properties are unchecked.", "properties": {"barrier for holes": {"bar": "missed, with an error in a change of 0.63 eV, where 0.5 was allowed and predicting no change gives 1.03", "least_change_taken_as_resolved": "0.65 eV"}}, "failed": {"barrier for electrons": "an error in a change of 1.63 eV, against a bar of 0.50 and 1.60 for predicting no change"}}, "known_limit": "Against 12 measured cases on GaN and SiC, ten of this method's conduction edges were within about 0.8 eV, as often high as low. MgO's was about 3 eV too low, and that of an oxide of Al and Ti 1.5 eV too high. So a change in the barrier for electrons between insulators was no better than predicting none.", "caveats": ["By our own rule, a cell is partly crystallised if its cations' strongest Bragg peak is over half a perfect crystal's. Glassy ones have 0.15 to 0.4 of it, and some lie between.", "The hybrid's gaps of these glasses can miss those of real films by about 2 eV either way. Silica's is 9.9 eV against a measured 8.9 (Afanas'ev and Stesmans, 2000), and MgO's barriers on GaN are 2.3 eV for holes and 0.1 for electrons, against a measured 1.2 and 2.8 (Supardan and colleagues, 2019)."], "percent_of_stacks_with_a_gap": 100.0, "channel_gap_ev": 3.137, "values": {"electron_barrier_ev": -0.564, "hole_barrier_ev": 0.805, "insulator_gap_ev": 3.378}, "standard_errors_of_sampling": {"electron_barrier_ev": 0.112, "hole_barrier_ev": 0.122, "insulator_gap_ev": 0.128}, "partly_crystallised_but_counted_with_the_rest": {"stacks": "0 of 10", "cells_of_the_glass": "0 of 6"}, "definitions": "The barrier for holes is the channel's valence edge less the insulator's, and that for electrons is the insulator's conduction edge less the channel's. By our own rule, the glass's valence edge passes over one filled level for every 20 anions, which in oxides usually puts it 0.2 to 0.7 eV under the highest, and with nitrogen can put it further. Its conduction edge passes over up to as many empty levels that are spread over fewer than ten atoms.", "run_times": ["r²SCAN and HSE06 on the channel's crystal in our DFT code (8 atoms): 8 s on 16 vCPUs (Intel Xeon).", "melt, quench and vibrations of the glass with PET-MAD, 6 runs (106 atoms): 1,909 to 2,407 s each on 4 vCPUs (AMD EPYC).", "r²SCAN relaxation of the glass in our DFT code, 6 runs (106 atoms): 235 to 516 s each on 16 vCPUs (Intel Xeon).", "levels of the glass in our DFT code, once with HSE06 and twice with dielectric-dependent PBE0, 6 runs (106 atoms): 473 to 537 s each on 16 vCPUs (Intel Xeon).", "melt and quench of the insulator on the channel with PET-MAD, 10 runs (274 atoms): 665 to 1,667 s each on 16 vCPUs (AMD EPYC, Intel Xeon).", "r²SCAN relaxation of the stack in our DFT code, 10 runs (370 atoms): 268 to 507 s each on 16 vCPUs (Intel Xeon)."]}